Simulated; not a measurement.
{"formula": "YRuRhB2", "space_group": "I-4m2", "property": "Bader charges", "method": {"name": "r²SCAN, with Bader's analysis of the density", "program": "our DFT code", "known_error": "In our tests on over 100 crystals, our DFT code's and VASP's mean charges of an element differed by 0.01 e in the median, and by about 0.3 e at most, in perchlorates, where our DFT code's match a calculation with all the electrons."}, "notes": ["A Bader charge is not an oxidation state: in a salt it's usually smaller, and in an alloy it also counts how the atoms share the space.", "Our own script averages the atoms' charges, and gives any maximum of the density on a bond between two like atoms of a non-metal or metalloid to those atoms.", "Electrons between the atoms, as in an electride, count as an atom's unless the density has a maximum there."], "structure": {"cell": {"a": 3.886, "c": 9.383}, "sites": [["Y", "2a", 0, 0, 0], ["Ru", "2c", 0, 0.5, 0.25], ["Rh", "2d", 0, 0.5, 0.75], ["B", "4e", 0, 0, 0.3393]], "relaxed_in": "r²SCAN", "starting_structure": "a calculated one from the Alexandria database"}, "values": {"mean_charges_e": {"Y": 1.83, "Ru": -0.52, "Rh": -0.66, "B": -0.32}, "mean_basin_volumes_Å3": {"Y": 14.8, "Ru": 17.1, "Rh": 16.9, "B": 11.0}}, "ground_state": {"method": "r²SCAN", "program": "our DFT code", "energy_above_hull_meV_per_atom": 39, "magnetic_order": "none"}, "run_times": {"this_property": ["Our DFT code, r²SCAN single point with Bader charges (5 atoms, 1,600 k-points): 12 s on 4 vCPUs (AMD EPYC)."]}}